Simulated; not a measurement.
{"formula": "AgBr", "space_group": "Fm-3m", "property": "sound speeds, the Debye temperature, and rough estimates of the thermal conductivity", "method": {"name": "Christoffel's equation for sound, starting from the crystal as relaxed in LAK", "program": "VASP 6.6.1", "run_in": "LAK", "by_quantity": ["Debye temperature, longitudinal speed of sound, transverse speed of sound: LAK, from the elastic constants"], "in_general": "The elastic constants, from strained cells in the ground state's own method, give the speeds and the Debye temperature. Cahill's model gives the conductivity of a glass, and Slack's formula a rough one for the crystal, with no scattering calculated and the anharmonicity guessed from Poisson's ratio. In our test on 51 measured crystals, with r²SCAN's elastic constants, Slack's was typically off by a factor of 2.6, either way. The ground state's own program gives the stresses. Our own scripts fit the elastic constants to them, and apply the published formulas."}, "structure": {"cell": {"a": 5.939}, "sites": [["Ag", "4a", 0, 0, 0], ["Br", "4b", 0.5, 0.5, 0.5]], "relaxed_in": "LAK", "starting_structure": "a measured one from the Crystallography Open Database"}, "values": {"longitudinal_sound_speed_of_a_polycrystal_in_km/s": 3.06, "shear_sound_speed_of_a_polycrystal_in_km/s": 1.31, "Debye_mean_of_the_sound_speeds_in_km/s": 1.48, "highest_sound_speed_in_any_direction_in_km/s": 3.11, "lowest_sound_speed_in_any_direction_in_km/s": 1.25, "acoustic_impedance_of_a_polycrystal_in_MRayl": 18.2, "Debye_temperature_from_the_elastic_constants_in_K": 148, "least_lattice_thermal_conductivity_at_300_K_by_Cahill's_model_in_W/(m_K)": 0.35, "lattice_thermal_conductivity_at_300_K_by_Slack's_formula_in_W/(m_K)": 0.9}, "notes_on_the_results": {"notes": ["Sound, from the elastic constants by VASP's LAK: in a polycrystal 3.06 km/s lengthwise and 1.31 in shear, from a bulk modulus of 42.1 GPa, a shear modulus of 10.2 GPa and a density of 5.95 g/cm³. Its acoustic impedance is 18.2 MRayl.", "The three waves' speeds in km/s are 3.11, 1.25 and 1.25 along a. Over all directions they range from 1.25 to 3.11.", "Debye temperature: 148 K, from a mean speed of 1.48 km/s, which is over the single crystal's directions and weights the slowest waves most.", "Cahill's model gives 0.35 W/(m K) at 300 K for the conductivity that its lattice would have as a glass, which is roughly the least that it could have.", "Slack's formula gives 0.9 W/(m K) at 300 K, for 2 atoms in the primitive cell and a Grüneisen parameter of 2.49, which is only guessed from Poisson's ratio, 0.39. No scattering of phonons was calculated."]}, "run_times": {"this_calculation": ["The learned potential PET-OMat, finite-difference Hessian to precondition DFT's relaxation, 2 runs (2 atoms): 1 s each on 4 vCPUs (AMD EPYC).", "VASP, LAK relaxation in a fixed cell for the elastic constants, 2 runs (2 atoms, 7×7×7 k-mesh, 1 step): 33 to 34 s each on 4 vCPUs (AMD EPYC).", "Together these used 4.6 vCPU-minutes."]}}